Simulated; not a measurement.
{"film": "amorphous In–Ga oxide (In:Ga = 1:5)", "defect": "an added N₂ molecule", "series": "N₂ molecules in amorphous In–Ga oxide (In:Ga = 1:5), from site to site", "method": "Plane-wave PAW DFT in our DFT code, at the one k-point (¼, ¼, ¼) and at the film's own fixed lattice. r²SCAN found the structures, with the middle of a smooth cutoff at 330 eV in the searches and then at 540 eV. HSE06, DD-PBE0 and HISS are single points at those structures, at 510 eV. DD-PBE0 has 1/ε∞ = 0.298 of exact exchange, by the film's calculated ε∞, and HISS is a double range-separated hybrid. An even number of electrons was relaxed without spin, and then tested for a lower magnetic state in r²SCAN, but not in the hybrids. \"HSE06, relaxed\" is no single point, but has each structure converged again in HSE06. At each charge DFT relaxed starting structures about the site. Where a first round of those gave a form of the wanted sort, with an even number of electrons, a learned potential proposed more. The lowest form of that sort was taken, which needn't be the lowest in the cell. Where hops were searched, it then settled, step by step, into any lower minimum that it reaches with its charge kept, either over less than 0.2 eV or, if that minimum is no hop away, by a way no higher than its lowest hop. The film wasn't annealed about it. Only whole, neutral N₂ was searched. The first starts lay within about 3.5 Å of the chosen O, and were followed wherever they relaxed to. No dispersion correction was added, which would lower a molecule's energy in the film. Its turning and rattling are treated as harmonic vibrations, which is crude in a wide void. A hop moves the defect by over 1.5 Å, or changes which anions are bonded to each other. It keeps its charge all the way, and in r²SCAN has a barrier back of at least 0.15 eV. Ways on which the charge leaves for a band weren't aimed at, and don't count. A hop may only cross the void that it's in, and leaving that can take several times as much, so the lowest doesn't show how mobile it is. It starts beside its cell's widest void, so the barriers to leaving that are probably higher than those between narrower places. A hop's barrier is r²SCAN's highest saddle over the start, with no zero-point energy or correction for images. Where it has several, those within 0.1 eV of that one were tested too, and some lower ones, as where its prefactor is large. Its rate adds the waiting time over any of them that lengthens the wait by a quarter or more in some method. An untested one may still be the slowest. A rate is along that one way, and counts no time in any minimum but the start. A hop's end may fall further. A single hop may be undone, so these aren't the activation energies of diffusion. Climbing-image nudged elastic bands (NEBs) ran towards the likeliest neighbouring minima. A saddle was sought at each hump, and any that converged was relaxed down both sides, until saddles, or NEBs with no hump, joined the two ends, or a few rounds had run. The lowest hops found are given, with each sort of end in turn. Rates are from harmonic transition-state theory with quantum modes and no thermal expansion, times Skodje and Truhlar's tunnelling factor for a parabolic barrier. A prefactor is one saddle's rate divided by exp(−barrier/kT), so it includes the zero-point energy, which the barrier leaves out. Every method's rate has r²SCAN's prefactor, in which any other mode within 15 cm⁻¹ of zero counts as 15. The modes are the whole cell's, at the lower cutoff. Structures and charges are r²SCAN's. A way that was still unjoined after a few rounds of NEBs was dropped, unless those put it under every joined hop, in which case more were run. In, Ga and Zn count as bonded to O, F or N within 2.65, 2.35 and 2.5 Å, and to Cl within 0.35 more. Two anions are bonded within 2.1 Å, or 2.3 with Cl. A metal's count of O leaves out an added O₂. Its bond to O is broken or made if it passes that length by 0.15 Å on both sides.", "film's_making": "The film is modelled by 8 cubic, periodic and stoichiometric cells of 180 atoms, with no surface and no hydrogen of their own. A learned potential cooled each from a melt, at 10 K/ps from 1,900 to 700 K, at no pressure. r²SCAN relaxed the cells to zero pressure, though a cube keeps a shear stress of about 1 GPa, and aged them: it put a vacancy (neutral, and +2) or a proton at each O, or a hydride beside each metal atom, relaxed, undid that and relaxed again, and kept any form that was over 0.04 eV lower with no O–O or metal–metal bond. A wider search can still find lower ones. A sputtered or ALD film isn't made so, and its structure may differ.", "known_errors": "At 14 sites of seven such defects in two compositions, r²SCAN's search was repeated with about twice the starts and paths. Two, of F and Cl in an O's place, found lower starts and hadn't ended. Of the others' 14 lowest barriers, eight stayed within 0.05 eV, and six fell, by 3 to 23%, so a lower hop is often missed. Converged again in cells four times as large, in r²SCAN at the lower cutoff, 13 barriers moved by 0.06 eV (root mean square; 4% of their mean), and one of them by about 20%. Another, which moves 26 atoms, didn't converge there. At the same structures, 94 r²SCAN barriers, none of them O₂'s, differed in VASP by 0.05 eV (root mean square; 4% of their mean), and the oxide ion's by 9%. Against the RPA at the same structures, 131 barriers of F, Cl, N₂ and the oxide ion differed by 8% in r²SCAN, 4% in HSE06, 5% in DD-PBE0 and 14% in HISS (root mean squares, over their mean of 1.3 eV). These defects' prefactors weren't tested, and nor was the harmonic approximation.", "lab_check": "We know of no measured barrier or rate that is surely this defect's, so these values are unchecked.", "cell": {"atoms": "In12 Ga60 O108", "side_Å": 12.94, "film's_density_g/cm³": 5.5}, "site": "cell 7, site 156, an O that was chosen beside its cell's widest void", "charges": [{"charge": "0", "start": {"it_is": "an N₂ molecule", "bonds": ["N–N at 1.093 Å"], "its_anions": [{"atom": "N", "its_metals_(and_how_many_O_each_has)": "none", "Bader_charge_e": -0.04}, {"atom": "N", "its_metals_(and_how_many_O_each_has)": "none", "Bader_charge_e": -0.05}]}, "search": "12 relaxations at neighbouring places, 19 NEBs and 10 saddles, some of which may be the same", "hops": [{"hop": "N₂ moves to another place", "its_move_Å": 4.57, "saddles_on_the_way": 2, "film's_change": {"furthest_move": "N by 4.63 Å", "move_over_0.5_Å": "2 N, 2 O and 1 Ga", "bonds_broken": "4 Ga–O", "bonds_made": "2 Ga–O"}, "saddle": {"its_unstable_mode_moves_most": "N", "bonds": ["N–N at 1.103 Å"], "its_anions": [{"atom": "N", "its_metals_(and_how_many_O_each_has)": "none", "Bader_charge_e": -0.03}, {"atom": "N", "its_metals_(and_how_many_O_each_has)": "none", "Bader_charge_e": -0.09}], "atoms_within_3.5_Å_of_the_moving_N_xyz": "N 0.00 0.00 0.00; N -0.50 0.18 -0.97; O -0.87 1.64 1.46; Ga 1.49 -1.14 -1.72; O 0.25 -2.34 -1.16; O 2.61 -0.28 -0.56; O -2.28 -0.90 1.13; Ga -2.42 0.95 0.88; Ga -0.06 2.88 0.41; O 1.73 2.37 0.23; O 1.36 0.60 -2.61; In -1.64 -2.52 -0.12; Ga 2.48 1.53 -1.30; O -2.85 1.26 -0.98; O -0.61 3.09 -1.44", "imaginary_wavenumber_cm⁻¹": 81}, "end": {"it_is": "an N₂ molecule", "bonds": ["N–N at 1.096 Å"], "its_anions": [{"atom": "N", "its_metals_(and_how_many_O_each_has)": "In at 2.46 Å (4 O)", "Bader_charge_e": -0.07}, {"atom": "N", "its_metals_(and_how_many_O_each_has)": "none", "Bader_charge_e": -0.03}]}, "end_over_the_start_eV": {"r²SCAN": 0.85, "HSE06": 0.88, "DD-PBE0": 0.87, "HISS": 0.87}, "barrier_eV": {"r²SCAN": 1.81, "HSE06": 1.95, "DD-PBE0": 1.99, "HISS": 2.16, "HSE06, relaxed": 1.94}, "barrier's_range_across_methods": {"eV": 0.35, "percent_of_their_mean": 18}, "zero-point_change_eV": -0.05, "rates": {"100 °C": {"prefactor_THz": 58.0, "log10_of_the_rate_per_second": {"r²SCAN": -10.7, "HSE06": -12.5, "DD-PBE0": -13.1, "HISS": -15.4, "HSE06, relaxed": -12.4}, "range_in_decades": 4.7}, "250 °C": {"prefactor_THz": 47.0, "log10_of_the_rate_per_second": {"r²SCAN": -3.8, "HSE06": -5.1, "DD-PBE0": -5.5, "HISS": -7.1, "HSE06, relaxed": -5.0}, "range_in_decades": 3.4}, "400 °C": {"prefactor_THz": 42.0, "log10_of_the_rate_per_second": {"r²SCAN": 0.1, "HSE06": -0.9, "DD-PBE0": -1.2, "HISS": -2.6, "HSE06, relaxed": -0.9}, "range_in_decades": 2.6}}, "notes": ["At the end, relaxing in HSE06 led to another structure, with a move of 1.3 Å, so that has no value."]}], "barriers_of_the_other_hops_that_were_found,_in_r²SCAN_at_the_lower_cutoff_eV": [2.52, 2.96]}], "note_on_the_runs": "A run of rough relaxations has up to four, with the time of all and the steps of the longest.", "run_times": ["rough r²SCAN relaxations of a search, in our DFT code, 3 runs (182 atoms): 852 to 2,145 s each on 4 vCPUs (AMD EPYC, Intel Xeon).", "rough r²SCAN bands, with their saddles and descents, in our DFT code, 20 runs (182 atoms): 208 to 5,699 s each on 4 vCPUs (AMD EPYC, AMD EPYC 9755, Intel Xeon).", "r²SCAN saddle search and single point, in our DFT code (182 atoms): 262 s on 8 vCPUs (AMD EPYC).", "single points in HSE06, DD-PBE0, HISS, with the search for lower states, in our DFT code, 2 runs (182 atoms): 39 s each on one H100.", "HSE06 saddle search and single point, in our DFT code (182 atoms): 43 s on one H100.", "r²SCAN relaxation and single point, in our DFT code (182 atoms): 233 s on 8 vCPUs (AMD EPYC).", "HSE06 relaxation and single point, in our DFT code (182 atoms): 49 s on one H100.", "the whole cell's rough r²SCAN force constants, by finite differences, in our DFT code, 2 runs (182 atoms): 266 to 267 s each on one H100."]}